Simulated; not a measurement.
{"formula": "Rb2GeF6", "space_group": "P6_3mc", "property": "band gap under pressure", "method": {"name": "r²SCAN, from cells of slightly less and more volume with the shape and atoms relaxed, at 0 K", "program": "dft", "known_error": "In our tests of r²SCAN on nine mostly stiff crystals without moments, the gap's dE/d ln V was on average 1.0 eV from the measured one and its dE/dP 7 meV per GPa, though a soft crystal's error per GPa can be many times that."}, "notes": ["The remaining notes are on the crystal's structure and ground state.", "The gap of a halide in r²SCAN is typically 25 to 35% too narrow, by our tests."], "structure": {"cell": {"a": 5.928, "c": 9.618}, "sites": [["Rb", "2a", 0, 0, 0], ["Rb", "2b", "1/3", "2/3", 0.2228], ["Ge", "2b", "1/3", "2/3", 0.8402], ["F", "6c", 0.1873, 0.8127, 0.7358], ["F", "6c", 0.4762, 0.5238, 0.9503]], "relaxed_in": "r²SCAN", "starting_structure": "a measured one from the Crystallography Open Database"}, "values": {"gap_slope_with_pressure_meV_per_GPa": 108, "gap_slope_with_log_volume_eV": -2.74, "least_direct_gap_slope_with_log_volume_eV": -2.74, "hydrostatic_bulk_modulus_GPa": 25.3}, "ground_state": {"method": "r²SCAN", "program": "dft", "energy_above_hull_meV_per_atom": 0, "band_gap_eV": 7.29, "magnetic_order": "none"}, "notes_on_the_results": {"notes": ["With 2% less and more volume (steps of 0.02 in ln V), and the shape and atoms relaxed, the pressure changes by +0.54 and −0.47 GPa, which is a bulk modulus of 25.3 GPa. Each 1% of volume changes a by 0.29% and c by 0.42%.", "The r²SCAN gap changes by +55 meV when squeezed and by −55 meV when stretched, so dE/d ln V is −2.74 eV and dE/dP is 108.5 meV per GPa.", "The gap stays direct, so the least direct gap has nearly the same slope."]}, "run_times": {"this_property": ["r²SCAN relaxation in a fixed cell, 5 runs (18 atoms, 196 k-points): from 9 s (1 step) to 16 s (4 steps) on 16 vCPUs (AMD EPYC), summing to 67 s.", "r²SCAN single point with band energies, 3 runs (18 atoms, 48 k-points, bands at 34 k-points): 21 s each on 4 vCPUs (AMD EPYC), summing to 63 s.", "Together these used 22 vCPU-minutes."]}}